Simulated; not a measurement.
{"formula": "La3Pt4Al2", "space_group": "C2/m", "property": "electric field gradients and quadrupole couplings", "method": {"name": "r²SCAN", "program": "dft", "known_error": "These runs use's own PAW data, which differ from the ground state's."}, "notes": ["The gradients are for atoms at rest. Vzz is the tensor's principal value of largest size. A coupling is the size of eQVzz/h, for the isotope's tabulated quadrupole moment Q (Stone, IAEA, INDC(NDS)-0833, 2021). A site's number counts its element's sites in the structure's order.", "Spin–orbit coupling is left out, which can move the gradients at and beside Pt. In our tests it moved some heavy elements' by next to nothing, and Bi's in Bi₂Se₃ by over half."], "caution": "Some of these results are doubtful; see the notes after them.", "values": {"sites": {"La1": {"Vzz_1e21_V_per_m2": -5.69, "asymmetry": 0.43, "isotope": "139La", "quadrupole_coupling_size_MHz": 28.3, "highest_NQR_line_MHz": 5.95}, "La2": {"Vzz_1e21_V_per_m2": -2.39, "asymmetry": 0.22, "isotope": "139La", "quadrupole_coupling_size_MHz": 11.9, "highest_NQR_line_MHz": 2.54}, "Pt1": {"Vzz_1e21_V_per_m2": 12.1, "asymmetry": 0.38, "Vzz_axis": "towards a neighbouring Al"}, "Pt2": {"Vzz_1e21_V_per_m2": -34.3, "asymmetry": 0.81, "Vzz_axis": "at 13° to its shortest bond (to Al)"}, "Al": {"Vzz_1e21_V_per_m2": 1.46, "asymmetry": 0.81, "isotope": "27Al", "quadrupole_coupling_size_MHz": 5.18, "highest_NQR_line_MHz": 1.41}}}, "structure": {"cell": {"a": 11.645, "b": 4.271, "c": 8.898, "beta": 114.8}, "sites": [["La", "2a", 0, 0, 0], ["La", "4i", 0.3698, 0, 0.297], ["Pt", "4i", 0.0923, 0, 0.4166], ["Pt", "4i", 0.2937, 0, 0.9187], ["Al", "4i", 0.3233, 0, 0.6487]], "relaxed_in": "r²SCAN", "starting_structure": "a calculated one from the Alexandria database"}, "ground_state": {"method": "r²SCAN", "program": "dft", "energy_above_hull_meV_per_atom": 50, "magnetic_order": "none"}, "notes_on_the_results": {"notes": ["By Löwdin's projections in the DFT code, Pt1's d orbitals hold 9.05 electrons, and dxy + dx²−y² − (dxz + dyz)/2 − dz² is −0.01, with z along the axis of Vzz; Pt2's d orbitals hold 9.04 electrons, and dxy + dx²−y² − (dxz + dyz)/2 − dz² is +0.01, with z along the axis of Vzz. These counts move charge from anions to cations, so they compare only between sites with like neighbours, and to about 0.03 electron. A positive imbalance makes Vzz more positive, but uneven p orbitals, which aren't counted, often outweigh it.", "The gradient at Pt1 and Pt2 is what is left of large parts that cancel.", "At La1, La2 and Al, a coarser mesh of k-points may change the gradient by up to a quarter, or by 0.04 × 10²¹ V/m² where it is small.", "We haven't compared a gradient at Pt1 and Pt2 with measurement, so the known error doesn't cover it.", "Where the asymmetry is near 1, Vzz's sign and axis say little."]}, "run_times": {"this_property": ["r²SCAN single point with electric field gradients (9 atoms, 2,112 k-points): 40 s on 16 vCPUs (Intel Xeon).", "r²SCAN single point with electric field gradients on a coarser k-mesh as a check (9 atoms, 972 k-points): 2.6 min on 4 vCPUs (Intel Xeon).", "r²SCAN single point (9 atoms, 480 k-points): 16 s on 16 vCPUs (AMD EPYC).", "Together these used 25 vCPU-minutes."]}}